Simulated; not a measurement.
{"formula": "Pd3Pt4Cu2", "space_group": "C2/m", "property": "Bader charges", "method": {"name": "r²SCAN, with Bader's analysis of the density", "program": "our DFT code", "known_error": "In our tests on over 100 crystals, our DFT code's and VASP's mean charges of an element differed by 0.01 e in the median, and by about 0.3 e at most, in perchlorates, where our DFT code's match a calculation with all the electrons."}, "notes": ["A Bader charge is not an oxidation state: in a salt it's usually smaller, and in an alloy it also counts how the atoms share the space.", "Our own script averages the atoms' charges, and gives any maximum of the density on a bond between two like atoms of a non-metal or metalloid to those atoms.", "Electrons between the atoms, as in an electride, count as an atom's unless the density has a maximum there.", "The values leave out spin–orbit coupling."], "caution": "The crystal's structure or ground state is in some doubt; see the notes after the results.", "structure": {"cell": {"a": 8.666, "b": 3.85, "c": 8.225, "beta": 109.05}, "sites": [["Pd", "2a", 0, 0, 0], ["Pd", "4i", 0.3295, 0, 0.4439], ["Pt", "4i", 0.0047, 0, 0.67], ["Pt", "4i", 0.332, 0, 0.1104], ["Cu", "4i", 0.336, 0, 0.7784]], "relaxed_in": "r²SCAN", "starting_structure": "a calculated one from the Alexandria database"}, "values": {"mean_charges_e": {"Pd": 0.04, "Pt": -0.24, "Cu": 0.41}, "mean_basin_volumes_Å3": {"Pd": 14.2, "Pt": 16.5, "Cu": 10.4}}, "ground_state": {"method": "r²SCAN", "program": "our DFT code", "energy_above_hull_meV_per_atom": 24, "magnetic_order": "ferromagnetic", "kind_of_order_is_decided_in_this_method": false}, "notes_on_the_results": {"notes": ["The remaining notes are on the crystal's structure and ground state.", "The magnetic order is undecided, since the lowest states are too close to rank with confidence. DFT often gives a metal weak moments that the real one lacks, so this one's may not be real.", "The moments vanish in a run with spin–orbit coupling, so the magnetic order that is given may exist only without it."]}, "run_times": {"this_property": ["Our DFT code, r²SCAN single point with Bader charges (9 atoms, 675 k-points, spin-polarised): 85 s on 16 vCPUs (AMD EPYC)."]}}